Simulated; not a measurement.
{"formula": "InSb", "space_group": "F-43m", "property": "point defect", "of": {"defect": "Sb vacancy"}, "method": {"name": "r²SCAN+rVV10 supercell at one k-point, searched from several starting structures in PBEsol, corrected for its size, and set against HSE06's band edges, with the energies of the states that are stable or nearly so from a larger supercell of 128 atoms", "program": "VASP 6.6.1, with our DFT code for the band edges and the permittivity, and pydefect 0.10.1 for the correction", "known_error": "Seven anion vacancies' levels were 0.6 eV from measured ones on average; formation energies were 0.5 eV off for Schottky and Frenkel pairs, nearly all in halides, and a like calculation of neutral oxygen vacancies was 0.8 eV off; those tests had no larger supercell."}, "notes": ["Charges from +3 to −3 were calculated, in a supercell of 54 atoms whose images lie 13.8 Å apart. There, at one mean-value k-point, away from Γ, VASP relaxed 19 defect structures with PBEsol, and then, with r²SCAN+rVV10, the best at each charge that the defect held. A relaxation stops, often at its first step in the second functional, once it is predicted to gain under 4 meV more in the first or 8 meV in the second, and that gain is counted. One that runs out of steps may have up to 50 meV left. The size correction (after Kumagai and Oba) uses a static permittivity of 16.0, from our DFT code's perturbation theory with r²SCAN. That functional gives this crystal a direct gap of only 0.12 eV, so the permittivity is a rough one, from a coarse k-mesh that avoids the points of high symmetry.", "The remaining notes are on the crystal's structure and ground state.", "With spin–orbit coupling a gap in r²SCAN+rVV10 is usually too narrow, so it needn't be nearer the real one than the gap without."], "caution": "Some of these results are doubtful; see the notes after them.", "structure": {"cell": {"a": 6.521}, "sites": [["In", "4a", 0, 0, 0], ["Sb", "4c", 0.25, 0.25, 0.25]], "relaxed_in": "r²SCAN+rVV10", "starting_structure": "a measured one from the Crystallography Open Database"}, "values": {"host_band_gap_eV": 0.36, "stable_charges": [1, 0], "further_charges_may_be_stable": true, "transition_levels": [{"charges": "+1/0", "above_valence_band_eV": null, "below_conduction_band_eV": null}], "formation_energy_with_fermi_level_at_valence_band_top_eV": {"+1": 1.91, "0": null, "-1": 2.71}, "formation_energy_with_fermi_level_in_mid_gap_eV": 2.1, "growth_for_these_energies": {"favours_the_defect": "most", "chemical_potentials_from_elements_at_0_K_eV": {"Sb": -0.4}, "in_equilibrium_with": ["elemental In"]}, "opposite_growth": {"chemical_potentials_from_elements_at_0_K_eV": {"Sb": 0.0}, "in_equilibrium_with": ["elemental Sb"], "adds_to_formation_energy_eV": 0.4}}, "ground_state": {"method": "r²SCAN+rVV10", "program": "our DFT code", "energy_above_hull_meV_per_atom": 0, "magnetic_order": "none"}, "notes_on_the_results": {"notes": ["Aligned by the mean electrostatic potential, HSE06's valence-band top lies 0.13 eV below r²SCAN+rVV10's, and its conduction-band bottom 0.13 eV above r²SCAN+rVV10's, whose gap is 0.11 eV with the supercell's settings. Spin–orbit coupling is left out, and may narrow that gap by up to a few tenths of an eV. Unless it is said below, a deep level stays put while those edges move, so its depth changes by that edge's shift.", "With r²SCAN+rVV10, VASP also relaxed the states that are stable or nearly so in a larger supercell, of 128 atoms whose images lie 18.4 Å apart, and corrected them likewise. That changed their energies by +0.01 eV at +1, +0.01 eV at 0, +0.34 eV at −1 and +0.02 eV at −2. The results include those changes, while the structures and any other state's energy are the first cell's. Counting from the valence-band top, the first cell alone gave (+1/−1) unsettled at 0.24 eV.", "The level (+1/0) isn't settled: at a charge of 0, not every starting structure settled in the search for a distortion that traps its electron. It isn't known whether the defect can turn negative.", "At a charge of +1, its 4 nearest In (at first 2.82 Å away) move by up to 0.6 Å outwards and 0.5 Å inwards.", "At a charge of −1 it or the atoms near it can rearrange, but the best such structure that was found misses being stable by 0.07 eV where it comes nearest: its 4 nearest In (at first 2.82 Å away) move by up to 0.2 Å outwards and 0.9 Å inwards.", "These further numbers aren't settled. By r²SCAN+rVV10's own states, at +1, 0, −1, −2 and −3, (+1/0) lies 0.07 eV inside the conduction band.", "These numbers aren't settled, and are only for information. With the Fermi level at the valence-band top, the formation energy came out at 2.27 eV or less at a charge of 0. A bound isn't a run's energy, but that of the next charge with a weakly bound carrier added.", "With the Fermi level at the valence-band top, the formation energy is 3.17 eV at a charge of −2 and 3.82 eV at −3. By these runs those charges are never stable, and in a larger cell the defect may not keep them.", "The remaining notes are on the crystal's structure and ground state.", "In r²SCAN+rVV10, a gap as narrow as this crystal's is often half the real one, or less."]}, "run_times": {"this_property": ["Our DFT code, r²SCAN single point, 2 runs (2 atoms): 3 s (8×8×8 k-mesh) and 7 s (5×5×5 k-mesh) on 4 vCPUs (Intel Xeon).", "Our DFT code, r²SCAN single point with band energies, 4 runs (2 atoms, 7×7×7 k-mesh): from 4 s (bands at 4 k-points) to 12 s (bands at 2 k-points) on 4 vCPUs (Intel Xeon), summing to 30 s.", "Our DFT code, HSE06 single point (2 atoms, 6×6×6 k-mesh): 5 s on 16 vCPUs (Intel Xeon).", "Our DFT code, HSE06 single point with band energies, 3 runs (2 atoms, 6×6×6 k-mesh, bands at 2 k-points): 9 to 46 s each on 16 vCPUs (Intel Xeon), summing to 65 s.", "Our DFT code, r²SCAN DFPT permittivity and Born charges with their ground state (2 atoms, 5×5×5 k-mesh): 37 s on 4 vCPUs (Intel Xeon).", "Our DFT code, r²SCAN DFPT Γ-point phonons with their ground state (2 atoms, 5×5×5 k-mesh): 40 s on 4 vCPUs (Intel Xeon).", "pydefect, finite-size charge corrections, 23 runs: 2 s each on 4 vCPUs (AMD EPYC), summing to 46 s.", "Its runs, timed or not, include those on the perfect crystal, and any on an element, but not those behind its hull of competing phases."]}}